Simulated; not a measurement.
{"formula": "TaRhPdPt", "space_group": "I-4m2", "property": "plasma frequency and Fermi velocity", "method": {"name": "r²SCAN", "program": "The DFT code and BoltzTraP2 26.3.1", "known_error": "In our tests on 28 metals, its plasma frequencies missed the measured ones by 13% in the median and were mostly too high, most of all in the magnets Fe and FeSn, at 1.7 and 2.6 times the measured."}, "notes": ["BoltzTraP2 interpolated the bands from 725 irreducible k-points. The sums over the Fermi surface are at 300 K, without spin–orbit coupling. The plasma frequency is Drude's, unscreened. All electrons are taken to have one mean free path λ, which isn't calculated. Correlations that make electrons heavier are left out."], "structure": {"cell": {"a": 3.949, "c": 7.748}, "sites": [["Ta", "2a", 0, 0, 0], ["Rh", "2c", 0, 0.5, 0.25], ["Pd", "2b", 0, 0, 0.5], ["Pt", "2d", 0, 0.5, 0.75]], "relaxed_in": "r²SCAN", "starting_structure": "a calculated one from the Alexandria database"}, "values": {"plasma_frequency_eV": 4.79, "rms_fermi_velocity_1e5_m_per_s": 4.8, "resistivity_times_mean_free_path_1e-16_ohm_m2": 11.8, "lowest_plasma_frequency_eV": 4.63, "highest_plasma_frequency_eV": 5.1, "resistivity_times_mean_free_path_along_best_axis_1e-16_ohm_m2": 10.6, "resistivity_times_mean_free_path_along_worst_axis_1e-16_ohm_m2": 12.6}, "ground_state": {"method": "r²SCAN", "program": "dft", "energy_above_hull_meV_per_atom": 39, "magnetic_order": "none"}, "notes_on_the_results": {"notes": ["The plasma frequency is 4.63 eV in the ab plane and 5.10 along c, with a root mean square of 4.79. On their own k-mesh, these sums have 0.58 states per eV and atom at the Fermi level.", "The resistivity times λ is 12.6 × 10⁻¹⁶ Ω m² in the ab plane and 10.6 along c, with a harmonic mean of 11.8."]}, "run_times": {"this_property": ["r²SCAN single point with band energies, 5 runs (4 atoms, 800 k-points): from 11 s (bands at 114 k-points) to 43 s (bands at 725 k-points) on 4 vCPUs, summing to 1.8 min.", "BoltzTraP2, band interpolation and Boltzmann transport, 3 runs (4 atoms, 4 bands): from 8 s (114 irreducible k-points) to 10 s (725 irreducible k-points) on 4 vCPUs (AMD EPYC), summing to 26 s.", "Together these used 8.9 vCPU-minutes."]}}